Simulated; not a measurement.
{"formula": "SrLa2Ni", "space_group": "R3m", "property": "a calculation that gave no result", "of": {"calculation": "the spins' linear response", "settings": {"transition": "Curie", "functional": "r2SCAN"}}, "method": {"name": "the spins' linear response, for the crystal as relaxed in r²SCAN", "program": "dft"}, "caution": "The crystal's structure or ground state is in some doubt; see the notes after the results.", "structure": {"cell": {"a": 4.165, "c": 30.291}, "sites": [["Sr", "3a", 0, 0, 0], ["La", "3a", 0, 0, 0.2176], ["La", "3a", 0, 0, 0.4516], ["Ni", "3a", 0, 0, 0.8354]], "relaxed_in": "r²SCAN", "starting_structure": "a calculated one from the Alexandria database"}, "ground_state": {"method": "r²SCAN", "program": "dft", "energy_above_hull_meV_per_atom": 72, "magnetic_order": "ferromagnetic", "kind_of_order_is_decided_in_this_method": false}, "notes_on_the_results": {"notes": ["The calculation in r²SCAN gave no ordering temperature. In this calculation the order doesn't hold, since some of its spins turn over or die, so there are no values.", "The remaining notes are on the crystal's structure and ground state.", "The magnetic order is undecided, since a rougher run with opposed spins, which are slight within the atomic spheres, ended near or below parallel spins and wasn't followed up. DFT often gives a metal weak moments that the real one lacks, so this one's may not be real."]}, "run_times": {"this_calculation": ["r²SCAN single point (4 atoms, 100 k-points, spin-polarised, light settings): 31 s on 4 vCPUs (Intel Xeon)."]}}